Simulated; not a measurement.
{"property": "migration barrier of a dopant or an impurity", "host": "In2O3", "host_structure": "bixbyite", "guest": "Pt", "defect": "interstitial Pt", "charge": 2, "unpaired_electrons": 0, "choice_of_charge": "A rough first look in r²SCAN tried the charges +2, +1 and 0. This one was taken as the lowest of those over part of the gap. It needn't be the stable one at a given Fermi level.", "definition": "The highest point of the lowest path that was found on which the guest can travel without end in at least one direction, counted from the defect's lowest form (a form is a relaxed local minimum), at a fixed charge and spin. As for diffusion in equilibrium, the path needn't pass through that form, though a guest that starts there has to get out of it first. The guest may take a host atom's site while that atom stays beside it (within 3.3 Å for the lowest form, unless the path has a lower one, and about 4.7 Å on the way, or 0.3 Å more in the larger cell). It leaves out the energy to form the defect, and any trapping at others.", "method": "Plane-wave PAW DFT in our DFT code, on the host's r²SCAN lattice, with the supercell fixed and all atoms free. Forms were relaxed from many starts and joined by climbing-image elastic bands, in r²SCAN at 420 eV, in 80 sites with one mean-value k-point. The search then went on from its low forms and hops in 320 sites with one mean-value k-point. In all it took 156 relaxations and 106 bands in r²SCAN. r²SCAN's barrier is from single points on the deciding structures, at 520 eV with 2×2×2 k-points. HSE06's adds to each of those the change from r²SCAN to HSE06 in the 80-site cell, where both relaxed the forms and the bands. HSE06 had no search of its own. The barrier has no spin polarisation. Single points at 420 eV, with the searches' k-points, then tested the lowest form and the highest saddle against r²SCAN's triplet and, if that lay under 2.5 eV above, against a start with opposite spins. Warnings about magnetism can come from those. A charged cell has a uniform background, and no correction, which would nearly cancel in a barrier. There is no zero-point, thermal, spin–orbit or added dispersion term.", "known_errors": "Against measured barriers of interstitials, r²SCAN missed 13 in covalent semiconductors, mostly silicon, by 0.11 eV on average (at worst 0.75 too low); 5 of H, Li and He in TiO₂, SnO₂ and In₂O₃ by 0.42 eV on average (at worst 1.15 too low); and 10 loosely measured ones, most in nitrides, by 0.43 eV on average (at worst 1.15 too low). HSE06 did about as well. None was of a halogen or in HfO₂, ZrO₂ or Al₂O₃, and a measured barrier can include trapping or be along a harder direction. The search can miss a lower form or path. A second one, with other random starts and twice the effort, moved 3 of 97 barriers by over 0.1 eV. VASP, on the same structures, came within 0.02 eV of 18 r²SCAN barriers of closed-shell defects in hosts with a gap, on average, and 0.11 at worst.", "doubts": ["Some of these results are doubtful; see the notes after them."], "migration_barrier_eV": {"r2SCAN": 1.33, "HSE06": 1.31}, "r2SCAN_barrier_is_for_travel": "in all three dimensions", "directions": {"about": "These are r²SCAN's as relaxed, and those by extent count from form A. Directions and planes are in the conventional cell, and stand for their equivalents, which together may span more dimensions than one path does. All but the lowest had a lighter search, and so are upper bounds.", "r2SCAN_barriers_by_extent_of_travel_eV": {"in all three dimensions": 1.33}}, "path": {"about": "Structures and energies here are r²SCAN's as relaxed, before the final single points, and energies count from form A. A letter stands for all of a form's copies by symmetry, and a hop may be taken either way. Up to five of the lowest forms are listed, with those on the path. Other atoms than those named may lie well off their sites.", "forms": {"A": {"r2SCAN_energy_eV": 0.0, "is": "Pt between the sites. Nearest to the guest are 4 O at 2.05 to 2.17 Å."}, "B": {"r2SCAN_energy_eV": 0.01, "is": "Pt between the sites. Nearest to the guest are 4 O at 1.97 to 2.10 Å."}, "C": {"r2SCAN_energy_eV": 0.18, "is": "Pt between the sites. Nearest to the guest are 4 O at 1.96 to 2.11 Å."}, "D": {"r2SCAN_energy_eV": 0.19, "is": "Pt between the sites. Nearest to the guest are 4 O at 2.02 to 2.11 Å."}, "E": {"r2SCAN_energy_eV": 0.2, "is": "Pt 0.9 Å from a site of In, with a displaced In atom 2.6 Å from it. Nearest to the guest are 4 O at 2.01 to 2.09 Å."}}, "hops": [{"hop": 1, "between": ["A", "D"], "largest_moves": "Pt by 0.8 Å", "r2SCAN_energies_along_it_eV": [0.0, 0.11, 0.49, 0.29, 0.19]}, {"hop": 2, "between": ["D", "B"], "largest_moves": "Pt by 1.0 Å", "r2SCAN_energies_along_it_eV": [0.19, 0.4, 0.87, 0.2, 0.01]}, {"hop": 3, "between": ["C", "B"], "largest_moves": "O by 1.0 Å and Pt by 1.0 Å", "r2SCAN_energies_along_it_eV": [0.18, 0.47, 0.82, 0.84, 0.29, 0.01]}, {"hop": 4, "between": ["C", "C"], "largest_moves": "Pt by 1.4 Å", "r2SCAN_energies_along_it_eV": [0.18, 0.9, 1.33, 0.93, 0.18], "is_the_highest": true}, {"hop": 5, "between": ["A", "D"], "largest_moves": "Pt by 0.7 Å", "r2SCAN_energies_along_it_eV": [0.0, 0.13, 0.31, 0.23, 0.19]}], "a_sequence_of_hops_that_repeats": [1, 2, 3, 4, 3, 2, 5], "at_the_highest_saddle": "Nearest to the guest are 2 O at 1.95 Å and 2 O at 2.25 Å."}, "r2SCAN_as_relaxed_by_sites_in_the_supercell_eV": {"80": 1.36, "320": 1.33, "80, for the larger cell's form and saddle": 1.01}, "structures": {"about": "The cells are the host's r²SCAN ones. The atoms are those within 4.5 Å of the guest, in Å from it, as r²SCAN relaxed them. The saddle needn't lie beside the lowest form.", "space_group": "Ia-3 (206)", "conventional_cell_ang": [[10.157, 0.0, 0.0], [0.0, 10.157, 0.0], [0.0, 0.0, 10.157]], "supercell_ang": [[-10.157, 10.157, 10.157], [10.157, -10.157, 10.157], [10.157, 10.157, -10.157]], "lowest_form": ["Pt 0.00 0.00 0.00", "O -2.04 0.17 -0.04", "O -0.20 0.08 -2.08", "O 0.14 0.15 2.09", "O 2.16 -0.20 0.03", "O 0.45 -2.52 -0.07", "In -1.19 1.97 -1.19", "In -1.39 -1.52 1.64", "In 1.53 -1.48 -1.63", "In 1.78 1.54 1.46", "O 0.25 2.71 0.52", "O -2.50 -2.70 0.37", "O 2.57 0.13 -2.72", "O 0.30 2.93 -2.36", "O -2.61 -0.23 2.75", "In -1.09 -3.51 -1.19", "In -3.34 1.37 1.38", "O -0.14 -2.63 2.85", "O 0.22 -2.68 -2.82", "O 2.98 2.55 -0.05", "O -2.60 2.97 0.04", "In -3.69 -1.25 -0.85", "In 1.40 -1.23 3.53", "O 2.89 0.19 2.77", "In 1.07 1.34 -3.67", "In -1.15 -1.24 -3.69", "O -2.52 -2.21 -2.34", "In 3.88 1.01 -1.21", "In -1.21 1.02 3.93", "In 1.09 -3.89 1.39", "In 1.41 3.97 -0.81", "In 3.88 -1.22 1.39", "O -2.12 2.54 2.78", "O 2.58 -2.64 2.34", "In -1.17 3.99 1.41"], "highest_saddle": ["Pt 0.00 0.00 0.00", "O 1.35 -1.19 0.76", "O 1.35 1.19 -0.76", "O -1.40 -1.35 1.12", "O -1.40 1.35 -1.12", "O -1.36 1.38 1.69", "O -1.36 -1.38 -1.69", "In -2.70 0.00 0.00", "In -0.27 -2.73 -0.16", "In -0.27 2.73 0.15", "In -0.34 -0.16 2.74", "In -0.33 0.17 -2.74", "In 2.99 0.00 0.00", "O 0.78 1.27 3.72", "O 0.78 -1.27 -3.73", "O 1.22 3.57 1.40", "O 1.22 -3.57 -1.40", "In 2.32 -2.56 2.20", "In 2.32 2.56 -2.20", "O 3.51 1.60 1.38", "O 3.51 -1.60 -1.38", "O 1.14 -1.50 3.65", "O 1.14 1.50 -3.65", "O 0.72 -3.86 1.38", "O 0.72 3.86 -1.39", "O -4.06 1.15 1.01", "O -4.06 -1.15 -1.01", "O 3.96 -1.23 1.47", "O 3.96 1.24 -1.47"]}, "notes_on_the_results": {"doubts": ["r²SCAN's barrier changed by +0.32 eV from the smaller supercell to the larger, so it may not be converged in the cell's size."]}, "warnings_in_any_run_including_those_set_aside": {"cutoff_below_recommended": "The cutoff of 420 eV is below the recommended 500 eV.", "changed_orbitals": "An atom's p, d or f electrons moved to other orbitals or atoms between two SCF runs.", "neb_electronic_states": "The barrier may be based on energies from two different electronic states.", "neb_end_point": "The last end point is at least 0.178 eV higher than another geometry on the same side of the energy maximum, so the barrier from this end point is underestimated.", "lost_moment": "An atom or the cell lost its initial magnetic moment."}, "run_times": ["a first look at one charge, with several r²SCAN relaxations side by side, in our DFT code (81 atoms): 273 s on 16 vCPUs (AMD EPYC).", "a stretch of the search, which is many r²SCAN relaxations and elastic bands, in our DFT code, 2 runs (81 atoms): 488 to 6,301 s each on 16 vCPUs (AMD EPYC).", "r²SCAN single point, in our DFT code, 2 runs (81 atoms): 23 to 24 s each on 16 vCPUs (AMD EPYC).", "a stretch of the search, which is many r²SCAN relaxations and elastic bands, in our DFT code, 3 runs (321 atoms): 4,136 to 7,462 s each on 32 vCPUs (AMD EPYC).", "r²SCAN single point, at the higher cutoff and on the finer mesh, in our DFT code, 7 runs (321 atoms): 627 to 735 s each on 16 vCPUs (AMD EPYC).", "relaxations in r²SCAN and then in HSE06, in our DFT code, 3 runs (81 atoms): 78 to 102 s each on 16 vCPUs (AMD EPYC).", "elastic bands in r²SCAN and then in HSE06, with their ends' relaxations, in our DFT code, 4 runs (81 atoms): 307 to 437 s each on 16 vCPUs (AMD EPYC).", "HSE06 single point, in our DFT code (81 atoms): 61 s on 16 vCPUs (AMD EPYC).", "r²SCAN single points that test a closed shell against spin-polarised states, in our DFT code (321 atoms): 777 s on 32 vCPUs (AMD EPYC).", "r²SCAN and HSE06 single points that test a closed shell against spin-polarised states, in our DFT code, 2 runs (81 atoms): 264 to 310 s each on 16 vCPUs (AMD EPYC)."]}